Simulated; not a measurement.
{"title": "Selective deposition: binding and first reactions of H₂ [hydrogen] on bare NiAl(110)", "notation": "A star marks what is bound to the surface.", "series": [{"series": "Selective deposition: H₂ [hydrogen] on each surface", "what_changes": "the surface"}, {"series": "Selective deposition: each co-reactant on bare NiAl(110)", "what_changes": "the co-reactant"}], "method": {"slab": "The slab was cut from the bulk crystal, with 4 atomic layers. The lowest 2 are held at the bulk's places. For this record DFT relaxed all but the 32 held atoms of the slab's 64 (Al₃₂Ni₃₂), in a periodic cell of 11.43 by 9.90 Å at 125° (0.92 nm²) that is 22.5 Å high.", "dft": "Plane-wave PAW DFT, with a cutoff of 510 eV (around which the plane waves fade out), a 3×3 mesh of k-points centred on Γ, Gaussian smearing of 0.2 eV and a dipole correction. Each gas is one molecule in a box, at the same cutoff. Structures were converged on r²SCAN+rVV10's own forces, to 0.03 eV/Å unless a doubt says otherwise, by our optimiser, in which a learned potential only chooses the next point. Each energy is then a single point with a search for lower electronic states, magnetic ones included. The values in optB88-vdW, rev-vdW-DF2 and RPBE are such single points on r²SCAN+rVV10's structures, and not those methods' own minima or saddles. RPBE has no dispersion term, so can put a state that dispersion binds, as it does a large adsorbed molecule, far too high.", "search_for_poses": "Poses of the whole molecule were proposed by the learned potential PET-MAD-S 1.6.0 and another learned potential, from 208 starts and by brief heating. DFT relaxed 6 of the lowest. The bound state is the lowest that stayed whole, of those and of the reactions' own starts, and a lower one may exist.", "search_for_reactions": "The sorts of reaction were chosen by rule, from the molecule's groups and the face's sites. Each was searched with the potential PET-MAD (PET-MAD-S 1.6, learned from r²SCAN without spin), with D3(BJ) added, from many docked starts at a few sites of each kind and from the lowest poses, by climbing from half-made bonds and by driving them. DFT followed the likeliest paths of the likeliest sorts, going by their tops and by how firmly their products are held. A product is its own path's, and a lower one may lie at another site. A saddle has a negative curvature in DFT, and was followed down on both sides. No barrier was searched for between the gas, the bound state and a path's own start. A lower path, or another reaction altogether, may exist.", "warnings": "The optimiser's points go through the program's interface for dynamics, which can warn of a trajectory's energy whenever the search jumps to an unrelated structure. A real change of electronic state at a given structure shows against its single point, and is then listed as a doubt.", "states": "All of these are r²SCAN+rVV10's, unless a key names another method. An atom's number is its place in the cell, and a bonded neighbour is any atom within about 1.3 times the sum of the covalent radii, which at a saddle can be a mere contact. Energies count from the surface before the step, with any arriving gas far away. An imaginary wavenumber is from DFT's curvature along a direction that the optimiser's model gave, so its size is a lower limit. Where a molecule has no bound empty level, its LUMO is a state of its box. A d band's centre is taken from 10 eV below the Fermi level to 5 eV above. The dipole is the whole cell's, and is positive where its positive end is on top. Lists of vibrations hold the other atoms still, and so can give a smaller imaginary one. Positions are those of the molecule and the atoms that hold it, with the vacuum along +z."}, "known_errors": ["This method's transition states missed our check against measurements: r²SCAN+rVV10 put 18 of 19, mostly of small molecules on silicon and metals, lower against the gas than experiments do, and was off by 0.38 eV on average (76% of their mean size, or 3.7 decades in a rate at 250 °C), and rev-vdW-DF2 by 0.30 eV (59%). A second check judged r²SCAN+rVV10's mean errors by pass marks that we fixed beforehand. Its measurements are mostly of small molecules, and its desorptions mostly of weakly bound ones, near 200 K. The 55 free-energy barriers to desorption from metals were 22% off, mostly too high, which passes, but is no better than guessing one value for all (rev-vdW-DF2 was 30% off, mostly too low, and misses). Without Au and Ag r²SCAN+rVV10's error is 32%, which would miss. The 31 on bare oxides and graphite were 18% off, which passes (rev-vdW-DF2 was 29% off, and misses). The 20 prefactors of desorption were 1.5 decades off, mostly too high, which only just passes, but is no better than guessing one value for all. The 16 free-energy barriers to a first reaction on metals were 26% off, mostly too low, which misses (rev-vdW-DF2 was 26% off, mostly too low, and misses). The 14 free-energy barriers to a layer's decomposition on metals were 51% off, mostly too high, which misses, and is no better than guessing one value for all (rev-vdW-DF2 was 50% off, and misses). The worst was four times too high, in a perfect layer that left its fragments no free site, and 3 more layers gave no value. The 10 chances that a precursor reacts at a collision were 4.2 decades off, too high in 8, which misses, and is no better than guessing one value for all (rev-vdW-DF2 was 4.0 decades off, too high in 8, and misses). About half of those references are our estimates from the dose that saturates a face, whereas the calculation is for its best site. The 12 chances that H₂ or CH₄ reacts at a collision with a metal were 1.6 decades off, too high in 12, which passes (rev-vdW-DF2 was 1.0 decades off, too high in 10, and passes). The 43 full layers' densities were 27% off, which misses. On metals the outcome was right for 42 of 43 molecules that react on heating, and 18 of 27 that leave whole, which misses. Another 5 of its slowest cases hadn't ended. No rate was checked for a precursor of Mo, Ru or Hf, on a native oxide, or for any precursor on a layer.", "In r²SCAN+rVV10, 39 bound states moved by 0.02 eV on average (1% of the binding), and by 0.2 eV at most. The tops of 34 fastest reactions moved by 0.11 eV (11% of the barrier): four were lower by 0.1 to 0.5 eV, and three were higher, the worst by 0.8 and 1.2 eV. Once a slower reaction's top fell by 0.5 eV, which made it the fastest. Both searches share their potentials and their rules for sites, so they can miss the same path.", "Outside the rates, energies are electronic ones, extrapolated to no smearing, with no zero-point, thermal or entropy terms and no spin–orbit coupling. They hold for this slab and coverage, and the slab's size wasn't varied for this case.", "The face is one ideal slab, without steps, defects or impurities other than any that its description names, and it carries one such molecule in each cell.", "These are calculated steps on ideal slabs, and no forecast of whether or where a film grows, even where the methods agree. A rule that we built on such steps called 22 of 50 published cases of selective deposition rightly (44%), where always saying “no selectivity” gets 25."], "binding": {"value": {"quantity": "adsorption energy, which is negative where it binds. With its sign turned it's the barrier to desorption, if none lies in the way of adsorption", "eV": {"r²SCAN+rVV10": -0.08, "optB88-vdW": 0.17, "rev-vdW-DF2": 0.09, "RPBE": 0.29}, "agreement": "The slab's 3 methods with dispersion disagree on the sign, and span 0.25 eV, about a value near zero. RPBE, without dispersion, has the opposite sign to r²SCAN+rVV10."}, "relaxed_poses_above_the_lowest_in_r²SCAN+rVV10_eV": "0.00, 0.00, 0.04, 0.04, 0.04, 0.05. These are the relaxations' own energies, before any search for a lower magnetic state.", "held_by": "2 bonds between its H and the face's Ni", "shortest_distances_Å": {"its H to the face's Ni": 1.59}, "its_most_stretched_bond": "H–H, by 18%", "states": {"the surface alone": {"bonded_neighbours_Å": {"Ni54": "Al44 2.38, Al46 2.38, Al57 2.48, Al60 2.48, Al62 2.48, Al59 2.48"}, "bader_charges_e": {"Ni54": -1.81}, "work_function_eV": 4.87, "d_band_centres_from_the_fermi_level_eV": {"Ni54": -1.75}, "dipole_e_Å": 0.08}, "the free molecule": {"bonded_neighbours_Å": {"H65": "H66 0.74", "H66": "H65 0.74"}, "bader_charges_e": {"H65": 0.0, "H66": 0.0}, "homo_lumo_gap_eV": {"r²SCAN+rVV10": 10.91}}, "the bound molecule": {"bonded_neighbours_Å": {"Ni54": "H66 1.59, H65 1.59, Al46 2.52, Al44 2.52, Al62 2.52, Al57 2.52, Al59 2.52, Al60 2.52", "H65": "H66 0.87, Ni54 1.59", "H66": "H65 0.87, Ni54 1.59"}, "bader_charges_e": {"Ni54": -1.35, "H65": -0.03, "H66": -0.03, "sum over the atoms from the gas": -0.07}, "work_function_eV": 4.61, "dipole_e_Å": 0.21}}, "vibrations": {"method": "r²SCAN+rVV10, harmonic, with imaginary wavenumbers written as negative", "moving_atoms": "H2", "zero_point_energy_less_the_reactants_eV": 0.09, "wavenumbers_per_cm": [2646, 1668, 909, 392, 334, -80]}, "positions_Å": "Ni54 5.72 8.08 12.15; H65 5.28 8.06 13.68; H66 6.15 8.10 13.68"}, "reactions": [{"sort": "scission of its H–H bond", "equation": "H₂ → H* + H*", "reacting_bonds": {"where_the_path's_search_began": "over one Ni atom", "bonds_to_break": ["H66–H65"], "pairs_that_the_search_drew_together": ["H65–Ni53", "H66–Ni53"]}, "outcome": "One saddle was found on the path. The product has a lower form, which a learned potential found and DFT relaxed, and the way to it wasn't calculated. The reaction energy is that form's.", "values": [{"quantity": "barrier, from the bound molecule to the highest saddle", "eV": {"r²SCAN+rVV10": 0.07, "optB88-vdW": 0.14, "rev-vdW-DF2": 0.11, "RPBE": 0.13}, "agreement": "The slab's 3 methods with dispersion span 0.07 eV, about a value near zero."}, {"quantity": "energy of the highest saddle, from the reactants apart", "eV": {"r²SCAN+rVV10": -0.01, "optB88-vdW": 0.31, "rev-vdW-DF2": 0.2, "RPBE": 0.43}, "agreement": "The slab's 3 methods with dispersion lie on both sides of zero, and span 0.32 eV."}, {"quantity": "reaction energy with all the products on the surface, from the reactants apart", "eV": {"r²SCAN+rVV10": -0.85, "optB88-vdW": -0.46, "rev-vdW-DF2": -0.57, "RPBE": -0.32}, "agreement": "The slab's 3 methods with dispersion agree on the sign, and span 0.39 eV, or 46% of r²SCAN+rVV10's value. RPBE, without dispersion, has the same sign as r²SCAN+rVV10."}], "states": [{"state": "the path's start", "is": "a minimum", "energy_eV": -0.08, "lengths_Å": {"H66–H65": 0.89, "H65–Ni53": 1.58, "H66–Ni53": 1.58}, "bonded_neighbours_Å": {"Ni53": "H65 1.58, H66 1.58, Al45 2.51, Al43 2.51, Al61 2.51, Al58 2.52, Al60 2.52, Al59 2.52", "H65": "H66 0.89, Ni53 1.58", "H66": "H65 0.89, Ni53 1.58"}, "bader_charges_e": {"Ni53": -1.38, "H65": -0.04, "H66": -0.04, "sum over the atoms from the gas": -0.09}, "work_function_eV": 4.61, "dipole_e_Å": 0.21}, {"state": "the saddle", "is": "a saddle", "energy_eV": -0.01, "lengths_Å": {"H66–H65": 1.21, "H65–Ni53": 1.49, "H66–Ni53": 1.49}, "imaginary_wavenumber_per_cm": 914, "bonded_neighbours_Å": {"Ni53": "H65 1.49, H66 1.49, Al61 2.50, Al45 2.50, Al58 2.50, Al43 2.50, Al60 2.52, Al59 2.52", "H65": "Ni53 1.49", "H66": "Ni53 1.49"}, "bader_charges_e": {"Ni53": -1.45, "H65": -0.12, "H66": -0.12, "sum over the atoms from the gas": -0.25}, "work_function_eV": 4.68, "dipole_e_Å": 0.18}, {"state": "the path's end", "is": "a minimum", "energy_eV": -0.39, "lengths_Å": {"H66–H65": 2.28, "H65–Ni53": 1.56, "H66–Ni53": 1.56}, "bonded_neighbours_Å": {"Ni53": "H65 1.56, H66 1.56, Al61 2.49, Al58 2.49, Al60 2.49, Al59 2.49, Al43 2.50, Al45 2.50", "H65": "Ni53 1.56, Al61 2.00, Al59 2.02", "H66": "Ni53 1.56, Al58 2.00, Al60 2.02"}, "bader_charges_e": {"Ni53": -1.06, "H65": -0.57, "H66": -0.57, "sum over the atoms from the gas": -1.14}, "work_function_eV": 4.79, "dipole_e_Å": 0.13, "other_bonds_since_the_reactants": "Al58–H66, Al59–H65, Al60–H66 and Al61–H65 formed"}, {"state": "the settled product", "bonded_neighbours_Å": {"Ni53": "H65 1.69, H66 1.69, Al43 2.46, Al45 2.46, Al60 2.52, Al58 2.52, Al61 2.54, Al59 2.54, Ni51 2.74, Ni55 2.74", "H65": "Ni55 1.68, Ni53 1.69, Al61 2.01", "H66": "Ni51 1.68, Ni53 1.69, Al59 2.01"}, "bader_charges_e": {"Ni53": -1.14, "H65": -0.45, "H66": -0.45}, "work_function_eV": 4.76, "dipole_e_Å": 0.14}], "vibrations_at_its_top": {"method": "r²SCAN+rVV10, harmonic, with imaginary wavenumbers written as negative", "moving_atoms": "H2", "zero_point_energy_less_the_reactants_eV": 0.02, "wavenumbers_per_cm": [1957, 1850, 400, 325, 206, -914]}, "positions_Å": {"the saddle": "Ni53 -2.86 4.04 12.11; H65 -2.61 4.60 13.47; H66 -3.09 3.48 13.47", "the settled product": "Ni51 -5.60 4.04 11.99; Ni53 -2.86 4.04 12.02; Ni55 -0.11 4.04 11.99; Al59 -4.28 6.14 12.10; Al61 -1.43 6.14 12.11; H65 -1.47 4.32 12.94; H66 -4.25 4.32 12.94"}}], "rates": {"about": "Rates are by transition-state theory, from each named method's energies on r²SCAN+rVV10's structures, with a value for each temperature. The spread is the range of the methods' logarithms. rev-vdW-DF2 and optB88-vdW are close kin, so their agreement shows little. Gases are ideal, with their translation, rigid rotation, symmetry number and spin. Calculated vibrations are r²SCAN+rVV10's harmonic ones, of the whole molecule and of the surface's light atoms that it engages. A small imaginary one counts as real, and any under 50 cm⁻¹ is raised to that. Every site is taken to cover 0.2 nm², to match the calculated one, to ignore its neighbours and to trap each molecule that strikes it while it's empty. Desorption follows from that by detailed balance. “At once” marks a constant over kT/h, about 10¹³ s⁻¹, where this theory fails and no spread is given. A reaction's rate is how fast an unreacted site is converted for good, if that were its only reaction. A product can fall back until its by-product leaves, or until a further step uses it up, which is assumed to take a second. Only the time that a site spends unreacted is counted, so a rate can exceed that step's. An H atom that splits off an arriving molecule on a metal is assumed not to return. The rate includes the wait for a molecule, so it can't exceed the collisions, and methods that all reach that limit may still differ on the barrier. Tunnelling, other conformers and a weakly bound molecule's free gliding are left out, so the spread isn't the whole error. These are single steps on an ideal face, and not rates of growth.", "celsius": [150, 250, 350, 450], "gas_pressure_Pa": 10, "log10_collisions_with_a_site_per_second": [5.3, 5.2, 5.2, 5.1], "the_whole_molecule": {"vibrations": "calculated", "entropy_of_adsorption_J_per_mol_K_at_250_C_and_1_bar": -105, "desorption": {"log10_rate_constant_per_second": {"r²SCAN+rVV10": ["at once", "at once", "at once", "at once"], "rev-vdW-DF2": ["at once", "at once", "at once", "at once"], "optB88-vdW": ["at once", "at once", "at once", "at once"]}}, "log10_share_of_sites_taken_if_it_did_not_react": {"r²SCAN+rVV10": [-9.1, -9.2, -9.2, -9.3], "rev-vdW-DF2": [-11.1, -10.8, -10.6, -10.4], "optB88-vdW": [-12.1, -11.6, -11.2, -11.0], "spread": [3.0, 2.4, 2.0, 1.7]}}, "reactions": [{"equation": "H₂ → H* + H*", "note": "By r²SCAN+rVV10 at 150 °C its H could return within a second, so its rate holds only if that H is carried off.", "vibrations": "calculated", "over_its_transition_state_from_the_bound_molecule": {"log10_prefactor_per_second_at_250_C": 12.9, "arrhenius_activation_energy_eV_at_250_C": {"r²SCAN+rVV10": 0.02, "rev-vdW-DF2": 0.06, "optB88-vdW": 0.09}, "log10_rate_constant_per_second": {"r²SCAN+rVV10": [12.7, 12.8, 12.8, 12.8], "rev-vdW-DF2": [12.2, 12.3, 12.4, 12.5], "optB88-vdW": [11.9, 12.1, 12.2, 12.3], "spread": [0.8, 0.7, 0.6, 0.5]}}, "log10_reverse_rate_constant_per_second": {"r²SCAN+rVV10": [3.6, 5.6, 6.9, 7.9], "rev-vdW-DF2": [4.4, 6.2, 7.5, 8.4], "optB88-vdW": [4.5, 6.3, 7.5, 8.4], "spread": [0.9, 0.7, 0.6, 0.5]}, "log10_chance_that_a_colliding_molecule_reacts_before_it_leaves": {"r²SCAN+rVV10": [-1.6, -1.6, -1.6, -1.6], "rev-vdW-DF2": [-4.2, -3.7, -3.3, -3.1], "optB88-vdW": [-5.5, -4.7, -4.2, -3.8], "spread": [3.9, 3.1, 2.6, 2.2]}, "log10_rate_per_site_per_second": {"r²SCAN+rVV10": [3.6, 3.6, 3.6, 3.5], "rev-vdW-DF2": [1.1, 1.5, 1.8, 2.1], "optB88-vdW": [-0.2, 0.5, 1.0, 1.3], "spread": [3.8, 3.1, 2.6, 2.2]}}]}, "run_times": ["placing of the adsorbate's starts, by geometry alone: 2 s on 4 vCPUs (AMD EPYC).", "relaxations with a learned potential, and not DFT, 2 runs (66 atoms): 1 to 9 s each on one shared H100.", "anneals by molecular dynamics, and relaxations with a learned potential, and not DFT, 2 runs (66 atoms): 32 to 49 s each on one shared H100.", "search for poses with the learned potential PET-MAD-S 1.6.0 and D3 (66 atoms): 504 s on 16 vCPUs (AMD EPYC).", "r²SCAN+rVV10 relaxation, with the learned potential PET-MAD choosing the steps, 8 runs (64 to 66 atoms): 60 to 211 s each on 16 vCPUs (AMD EPYC, Intel Xeon).", "r²SCAN+rVV10 single point, with a search for lower electronic states, 6 runs (64 to 66 atoms): 242 to 1,086 s each on 16 vCPUs (AMD EPYC, Intel Xeon).", "r²SCAN+rVV10 relaxation of a molecule in the DFT code, with the learned potential PET-MAD choosing the steps (2 atoms): 15 s on 8 vCPUs (AMD EPYC).", "r²SCAN+rVV10 single point of a molecule in the DFT code, with a search for lower electronic states (2 atoms): 15 s on 8 vCPUs (AMD EPYC).", "search for the step's paths with the learned potential PET-MAD and D3(BJ) (66 atoms): 1,345 s on 16 vCPUs (AMD EPYC).", "r²SCAN+rVV10 search for saddles and their ends in the DFT code, with the learned potential PET-MAD choosing the steps (66 atoms): 506 s on 32 vCPUs (AMD EPYC).", "rev-vdW-DF2 single point, with a search for lower electronic states, 3 runs (64 to 66 atoms): 131 to 533 s each on 16 vCPUs (AMD EPYC, Intel Xeon).", "optB88-vdW single point, with a search for lower electronic states, 3 runs (64 to 66 atoms): 154 to 411 s each on 16 vCPUs (AMD EPYC, Intel Xeon).", "RPBE single point, with a search for lower electronic states, 3 runs (64 to 66 atoms): 102 to 446 s each on 16 vCPUs (AMD EPYC, Intel Xeon).", "rev-vdW-DF2 single point of a molecule in the DFT code, with a search for lower electronic states (2 atoms): 9 s on 8 vCPUs (AMD EPYC).", "optB88-vdW single point of a molecule in the DFT code, with a search for lower electronic states (2 atoms): 10 s on 8 vCPUs (AMD EPYC).", "RPBE single point of a molecule in the DFT code, with a search for lower electronic states (2 atoms): 5 s on 8 vCPUs (AMD EPYC).", "rev-vdW-DF2 single points on 3 structures in the DFT code, with a search for lower electronic states (66 atoms): 412 s on 16 vCPUs (Intel Xeon).", "optB88-vdW single points on 3 structures in the DFT code, with a search for lower electronic states (66 atoms): 432 s on 16 vCPUs (AMD EPYC).", "RPBE single points on 3 structures in the DFT code, with a search for lower electronic states (66 atoms): 367 s on 16 vCPUs (AMD EPYC).", "r²SCAN+rVV10 force constants by finite differences in the DFT code, 3 runs (66 atoms): 169 to 628 s each on 16 vCPUs (AMD EPYC, Intel Xeon).", "r²SCAN+rVV10 force constants by finite differences in the DFT code (2 atoms): 29 s on 8 vCPUs (AMD EPYC)."]}